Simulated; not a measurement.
{"material": "amorphous Hf₄₆Zr₃₄Mg₁₂Sr₈ oxynitride with 6% N", "nominal_atomic_percent": {"Hf": 16.74, "Mg": 4.37, "N": 3.82, "O": 59.79, "Sr": 2.91, "Zr": 12.37}, "how_its_cells_were_made": "The learned potential PET-MAD-S 1.6 cooled 6 melts of about 102 atoms (starting temperature 4400 to 4500 K) at 97 to 300 K/ps, with its pressure corrected to DFT's, to 45% of their starting temperature, and then to 300 K in a few ps. VASP, in r²SCAN+rVV10 without spin, then relaxed each glass's atoms and volume at 0 K. Springs kept the hot anions from pairing. So fast a quench leaves more disorder than a real glass has, and the composition may really crystallise or unmix.", "cell": "Number 4 of 6. One cell's values scatter about the glass's.", "atoms_in_the_cell": {"Hf": 17, "Mg": 5, "N": 4, "O": 60, "Sr": 3, "Zr": 12}, "structure": {"method": "A learned potential's quench, last relaxed in r²SCAN+rVV10 by our DFT code.", "cubic_cell_side_angstrom": 10.784, "positions_angstrom": {"Hf": [[4.0, 1.71, 9.81], [0.47, 10.01, 0.18], [4.22, 9.39, 5.71], [3.41, 6.29, 6.63], [1.09, 6.68, 0.34], [9.03, 0.5, 5.85], [0.1, 3.77, 1.18], [9.16, 1.55, 9.77], [1.1, 0.9, 8.32], [5.71, 4.13, 8.57], [3.61, 2.15, 6.34], [0.81, 9.08, 6.51], [1.03, 10.09, 3.52], [1.71, 3.88, 9.13], [0.41, 6.77, 3.89], [4.7, 0.89, 2.65], [6.46, 6.86, 0.38]], "Mg": [[6.6, 10.0, 10.69], [9.21, 7.79, 1.47], [4.02, 4.54, 0.67], [2.0, 1.58, 1.24], [0.39, 6.05, 7.01]], "N": [[5.22, 5.84, 7.6], [0.24, 5.1, 10.18], [2.69, 2.16, 8.17], [6.98, 4.65, 4.79]], "O": [[4.43, 4.65, 2.69], [3.87, 4.89, 5.24], [0.17, 0.44, 6.66], [9.56, 6.07, 8.13], [6.93, 0.78, 5.9], [2.12, 9.94, 7.9], [10.6, 0.87, 4.16], [10.28, 10.56, 9.32], [8.11, 9.94, 4.1], [1.42, 2.9, 2.66], [1.61, 7.22, 5.84], [2.24, 0.37, 10.23], [10.65, 8.88, 4.71], [2.04, 8.63, 10.71], [2.94, 6.16, 0.51], [5.63, 7.07, 2.24], [9.31, 7.28, 3.29], [5.83, 2.02, 9.02], [8.32, 6.01, 0.86], [4.39, 0.4, 6.7], [4.12, 2.0, 1.06], [10.46, 9.78, 1.96], [7.86, 0.71, 0.13], [2.61, 0.09, 2.43], [9.27, 9.3, 6.75], [1.94, 3.28, 0.25], [1.16, 4.91, 4.29], [7.37, 9.48, 8.87], [0.38, 5.74, 1.95], [2.3, 9.86, 5.17], [4.32, 2.19, 4.29], [5.14, 8.02, 10.06], [4.99, 9.98, 3.95], [7.6, 6.98, 9.43], [10.14, 4.07, 6.22], [4.83, 10.59, 9.44], [9.66, 3.41, 2.78], [8.41, 1.11, 7.88], [0.35, 7.95, 8.07], [7.74, 7.15, 6.84], [6.01, 9.25, 6.74], [10.22, 8.11, 10.59], [7.75, 4.21, 8.28], [5.46, 10.17, 1.54], [9.02, 3.37, 0.07], [6.0, 4.93, 10.68], [10.74, 1.33, 0.64], [3.92, 3.83, 9.58], [5.37, 3.08, 6.7], [8.67, 2.31, 5.03], [1.52, 8.08, 2.84], [7.48, 8.63, 1.16], [4.26, 7.43, 5.02], [9.84, 6.46, 5.56], [2.06, 5.29, 7.74], [0.1, 2.57, 8.87], [1.94, 2.64, 5.3], [3.87, 8.14, 7.59], [6.53, 1.84, 3.0], [6.78, 7.6, 4.37]], "Sr": [[8.89, 0.92, 2.37], [7.4, 3.98, 1.94], [3.6, 8.33, 1.86]], "Zr": [[6.44, 0.29, 7.81], [6.55, 2.58, 4.95], [5.44, 5.93, 4.14], [3.38, 9.21, 9.29], [8.62, 8.06, 5.12], [6.62, 9.04, 3.0], [10.73, 3.04, 4.54], [2.85, 3.84, 3.79], [9.18, 8.22, 8.57], [8.9, 5.19, 9.8], [8.44, 5.09, 6.46], [6.08, 7.66, 8.01]]}}, "density": {"method": "The volume that VASP's r²SCAN+rVV10 gave after the learned potential's quench.", "known_error": "It was 4% from the measured density (root mean square) in 45 oxide glasses and dense films.", "g_per_cm3": 7.32}, "thermal_conductivity": {"method": "Calculated by the harmonic theory of Allen and Feldman, in r²SCAN+rVV10 without spin, by our plane-wave PAW DFT code. That relaxed the cell's atoms again at its volume, to 0.003 eV/Å, and found its force constants by perturbation theory, at 500 eV and Γ. They were interpolated to 4×4×4 wavevectors, with the long-ranged forces of the Born charges. A mode's diffusivity sums its couplings to the others by the heat flux, and we gave that sum's delta function a Gaussian's standard deviation of 1.1 meV, which is four spacings of the lower half of the modes. The modes have Bose–Einstein statistics, and the structure is frozen at every temperature. Anharmonicity, the long free paths of sound waves, any electrons' heat and a film's interfaces are left out.", "known_error": "It usually reads low, and it failed its check on films. For about 55 bulk oxide glasses at room temperature, it gave a median 0.8 of the measured value, and 0.65 to 1.1 for eight in ten. About a quarter of those were measured as diffusivities, which we multiplied by our own heat capacities. For 19 oxide and nitride films the median was 0.8 too, but that range was 0.5 to 1.6, and it predicted the changes between one laboratory's films no better than assuming none. In–Zn and In–Ga–Zn oxides read 0.45 to 0.75, and no oxide of Hf or Zr could be checked. Other temperatures are nearly unchecked, and the cold values can be much lower still, as Si₃N₄'s was at 100 K.", "cautions": ["Some of these results are doubtful; see the notes after them."], "at_300_k_w_per_m_k": 0.868, "along_x_y_and_z_at_300_k_w_per_m_k": [0.868, 0.849, 0.887], "by_temperature_w_per_m_k": {"100 K": 0.412, "150 K": 0.585, "200 K": 0.713, "250 K": 0.804, "300 K": 0.868, "400 K": 0.946, "500 K": 0.989, "600 K": 1.01}, "notes_on_the_results": {"cautions": ["In this cell, some interpolated modes away from Γ are imaginary, and are left out."]}}, "dielectric_response": {"method": "Perturbation theory in r²SCAN+rVV10 by our DFT code, on a shifted 2×2×2 mesh, with the ions' part from the harmonic modes at Γ. One soft mode can dominate that part in a cell.", "known_error": "These weren't themselves checked against measurements. In 356 oxide cells both constants were a median 2% above those of a method in VASP, whose static constant erred by about 25% against measured oxides. That one was 1.6 to 1.8 times too high for five of nine films with much La or Zr, and only 0.4 to 0.6 of the four highest measured constants, those of Nb₂O₅, SrTa₂O₆, LaLuO₃ and a bismuth borate.", "electronic_dielectric_constant": 4.52, "static_dielectric_constant": 26.1, "mean_born_charges_e": {"Hf": 4.95, "Mg": 2.18, "N": -3.17, "O": -2.5, "Sr": 2.62, "Zr": 4.98}}, "notes_on_the_results": {"remarks": ["1 of the 6 melts showed Bragg peaks at first, and ended amorphous only when cooled again, faster."]}, "run_times": ["r²SCAN+rVV10 relaxation, perturbation theory with a field and Allen–Feldman sums in our DFT code (101 atoms): 772 s on 16 vCPUs (AMD EPYC)."]}